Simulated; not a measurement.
{"formula": "AgZn3GaS5", "space_group": "P1", "property": "doping limits", "method": {"name": "r²SCAN supercells of the charged native defects, at one k-point, corrected for their size, and set against HSE06's band edges", "program": "VASP 6.6.1, with our DFT code for the band edges and the permittivity, and pydefect 0.10.1 for the correction", "known_error": "Where two crystals' limits differed by 0.75 eV or more, the one with the lower value had reached the higher measured carrier density in 26 of 26 p-type pairs, mostly against three oxides, and 36 of 47 n-type ones, and in wide gaps the limits can be too hopeful by 0.7 eV or more."}, "notes": ["A limit is the Fermi level at which the first of these native defects costs nothing, and says nothing of whether a dopant dissolves or is shallow.", "The remaining notes are on the crystal's structure and ground state.", "r²SCAN puts Cu's and Ag's filled d levels too high, so such a compound's gap is typically 0.6 to 1.1 eV too narrow, and can close."], "values": {"host_band_gap_eV": 2.85, "p_type_limit_above_valence_band_eV": 0.7, "n_type_limit_below_conduction_band_eV": 0.91, "growth_for_these_limits": "the best for each doping"}, "structure": {"cell": {"a": 6.339, "b": 6.667, "c": 10.193, "alpha": 70.97, "beta": 90, "gamma": 89.96}, "sites": [["Ag", "1a", 0, 0, 0], ["Ag", "1a", 0.4981, 0.1329, 0.4015], ["Zn", "1a", 0.0056, 0.7866, 0.407], ["Zn", "1a", 0.0064, 0.4077, 0.1982], ["Zn", "1a", 0.497, 0.3434, 0.9973], ["Zn", "1a", 0.5087, 0.9243, 0.8072], ["Zn", "1a", 0.512, 0.5241, 0.6027], ["Zn", "1a", 1.0029, 0.596, 0.8029], ["Ga", "1a", 0.0052, 0.1915, 0.6002], ["Ga", "1a", 0.5057, 0.7268, 0.2027], ["S", "1a", 0.1007, 0.1283, 0.4016], ["S", "1a", 0.1356, 0.5154, 0.6051], ["S", "1a", 0.1349, 0.3567, 1.0011], ["S", "1a", 0.1393, 0.9303, 0.784], ["S", "1a", 0.1457, 0.7206, 0.2161], ["S", "1a", 0.6025, 0.9985, 0.0085], ["S", "1a", 0.6338, 0.6, 0.7976], ["S", "1a", 0.6369, 0.7737, 0.4], ["S", "1a", 0.6377, 0.4181, 0.1877], ["S", "1a", 0.6456, 0.1926, 0.6179]], "relaxed_in": "r²SCAN", "starting_structure": "a calculated one from the Materials Project"}, "ground_state": {"method": "r²SCAN", "program": "our DFT code", "energy_above_hull_meV_per_atom": 13, "magnetic_order": "none"}, "notes_on_the_results": {"notes": ["The limits are from vacancies of Ag, Zn, Ga and S; interstitial Ag, Zn, Ga and S; the antisites S on Ag, S on Zn, S on Ga, Ag on S, Zn on S, Zn on Ag, Ga on S, Ga on Ag, Ga on Zn, Ag on Zn, Ag on Ga and Zn on Ga. Of the sites of Zn and S, only three each were calculated. Net charges are in brackets, with any spin. With its electrons paired, each is taken at its usual charges, or, if it has none, at growing charges of both signs, up to one that is too great for it, and beyond 4 only as far as its ions' full charges lead. Unpaired electrons are tried where one of those states has a level for them. A listed state needn't be the defect's stable one anywhere in the gap, and at a high charge may include carriers that the host traps beside it. The supercell has 80 atoms, and its images lie 12.0 Å apart. There, at one mean-value k-point, away from Γ, VASP relaxed 161 defect structures with PBEsol, and then, with r²SCAN, each defect's best at each charge that it held. A relaxation stops, often at its first step in the second functional, once it is predicted to gain under 4 meV more in the first or 8 meV in the second, and that gain is counted. One that runs out of steps may have up to 50 meV left. The size correction (after Kumagai and Oba) uses a static permittivity of 8.5 to 8.9 by axis.", "Aligned by the mean electrostatic potential, HSE06's valence-band top lies 0.48 eV below r²SCAN's, and its conduction-band bottom 0.21 eV above r²SCAN's, whose gap is 2.16 eV with the supercell's settings. The chemical potentials are bounded by the crystal's competing phases, calculated in our DFT code with r²SCAN at 0 K. Any lower form of its own formula is ignored. These energies put the crystal 13 meV per atom above its competing phases of other formulas, which is within the functional's error, so it is taken as level with them, which narrows the chemical potentials' range or fixes them.", "p-type limit: 0.70 eV, counted from the valence-band top into the gap. With the Fermi level there, Ga on Zn (+) costs nothing. This is with chemical potentials, counted from the elements at 0 K, of −0.17 eV for Ag, −1.93 eV for Zn, −2.29 eV for Ga and −0.04 eV for S, in equilibrium with solid ZnS from the Materials Project, solid AgGaS₂ from the Materials Project, solid AgS₂ (structure by analogy) and solid Ag₂S from the Materials Project. The limit depends on how stable solid AgS₂ really is, for which only a predicted structure was used.", "In that growth, with the Fermi level at the valence-band top, the formation energies, in the order in which the donors would pin it, are −0.70 eV for Ga on Zn (+), −0.64 eV for Zn on Ag (+), −0.49 eV for Ga on Ag (2+), 0.24 eV for interstitial Ag (+), 0.89 eV for the S vacancy (2+), 0.91 eV for interstitial Zn (2+), 1.73 eV for Ag on S (3+), 1.78 eV for interstitial Ga (3+), 1.25 eV for S on Zn (2+), 3.24 eV for Zn on S (4+), 3.31 eV for Ga on S (3+), 2.22 eV for interstitial Ga (2+, spin 1/2), 1.32 eV for S on Ag (+), 2.80 eV for Ag on S (2+, spin 1/2), 1.41 eV for Ga on Ag (+, spin 1/2), 4.34 eV for Zn on S (3+, spin 1/2), 1.45 eV for S on Ga (+), 1.45 eV for S on Zn (+, spin 1/2), 3.31 eV for Zn on S (2+), 2.00 eV for Ag on S (+), 4.04 eV for Ga on S (2+, spin 1/2), 2.60 eV for interstitial Zn (+, spin 1/2), 2.68 eV for the S vacancy (+, spin 1/2), 2.81 eV for interstitial Ga (+), 4.34 eV for Zn on S (+, spin 1/2) and 4.64 eV for Ga on S (+). Where a defect costs more at a greater charge, by these energies it never takes that charge with the Fermi level in the gap. Ga on Zn (+) has 4 S at 2.26 to 2.31 Å, where Zn had 4 S at 2.30 to 2.36 Å.", "n-type limit: 0.91 eV, counted from the conduction-band bottom into the gap. With the Fermi level there, Zn on Ga (−) costs nothing. This is with chemical potentials, counted from the elements at 0 K, of 0.00 eV for Ag, −1.17 eV for Zn, −0.94 eV for Ga and −0.80 eV for S, in equilibrium with elemental Ag, solid ZnS from the Materials Project, solid AgGaS₂ from the Materials Project and solid ZnGa₂S₄ from the Materials Project.", "In that growth, with the Fermi level at the conduction-band bottom, the formation energies, in the order in which the acceptors would pin it, are −0.91 eV for Zn on Ga (−), −0.90 eV for the Ag vacancy (−), −0.84 eV for Ag on Zn (−), −1.28 eV for the Zn vacancy (2−), −0.71 eV for Ag on Ga (2−), −0.41 eV for the Ga vacancy (3−), 0.63 eV for the Ga vacancy (2−, spin 1/2), 0.58 eV for Ag on Ga (−, spin 1/2), 1.50 eV for the S vacancy (2−), 1.03 eV for the Zn vacancy (−, spin 1/2), 2.30 eV for interstitial S (2−), 1.22 eV for Ga on Zn (−), 3.72 eV for Ga on S (3−), 4.04 eV for Ag on S (3−), 6.05 eV for Zn on S (4−), 3.17 eV for Ga on S (2−, spin 1/2), 5.32 eV for Zn on S (3−, spin 1/2), 1.87 eV for the S vacancy (−, spin 1/2), 3.78 eV for Ag on S (2−, spin 1/2), 3.85 eV for Zn on S (2−), 2.81 eV for Ag on S (−), 2.94 eV for interstitial S (−, spin 1/2), 3.17 eV for Ga on S (−) and 4.09 eV for Zn on S (−, spin 1/2). Where a defect costs more at a greater charge, by these energies it never takes that charge with the Fermi level in the gap. Zn on Ga (−) has 4 S at 2.31 to 2.37 Å, where Ga had 4 S at 2.27 to 2.33 Å.", "HSE06 often falls short in a gap this wide. DD-RSH-CAM, a hybrid whose exact exchange follows the crystal's screening in r²SCAN, puts the band edges 3.5 eV apart, by our DFT code and without spin–orbit coupling. With its edges in place of HSE06's, the same defects would give a p-type limit of 1.11 eV and an n-type limit of 1.15 eV. In our tests on four oxides and nitrides, published n-type limits lay within about 0.2 eV of DD-RSH-CAM's, and three p-type ones between the two hybrids'.", "S on Ag (3+), S on Ag (2+), S on Zn (4+), S on Zn (3+), S on Ga (3+), S on Ga (2+), Ga on S (5+) and Ga on S (4+) are left out, since each doesn't hold that charge here, and takes electrons from the valence band or from distant atoms. Whether a defect holds a charge was tested only in PBEsol or r²SCAN, so a state that is left out might be held with the Fermi level between r²SCAN's band edge and HSE06's. A hole or an electron in a wide orbital that is made of a band's own states is taken to move with that band's edge from r²SCAN to HSE06. The formation energies above include that change, which is 0.48 eV for the Zn vacancy (−, spin 1/2) and 0.21 eV for Ag on S (2−, spin 1/2)."]}, "run_times": {"this_property": ["Our DFT code, r²SCAN single point (20 atoms, 24 k-points): 15 s on 4 vCPUs (AMD EPYC 9R45).", "Our DFT code, HSE06 single point (20 atoms, 24 k-points): 3.4 min on 16 vCPUs (AMD EPYC).", "Our DFT code, r²SCAN single point with band energies (20 atoms, 75 k-points, bands at 4 k-points): 51 s on 4 vCPUs (AMD EPYC 9R45).", "Our DFT code, r²SCAN DFPT Γ-point phonons, permittivity and Born charges with their ground state (20 atoms, 36 k-points, further k-points of its own for the field's response): 3.8 min on 16 vCPUs (AMD EPYC).", "pydefect, finite-size charge corrections, 211 runs: 2 to 4 s each on 4 vCPUs, summing to 7.8 min.", "Our DFT code, r²SCAN DFPT permittivity and Born charges with their ground state (20 atoms, 36 k-points, further k-points of its own for the field's response): 2.6 min on 16 vCPUs (AMD EPYC).", "Our DFT code, RPA@r²SCAN dielectric matrix at one q-point with its ground state (20 atoms, 2 k-points, 1,699 empty bands, 150 eV screening cutoff): 66 s on 16 vCPUs (AMD EPYC).", "Our DFT code, DD-RSH-CAM single point (20 atoms, 24 k-points): 6.9 min on 16 vCPUs (AMD EPYC).", "Its runs, timed or not, include those on the perfect crystal, and any on an element, but not those behind its hull of competing phases."]}}